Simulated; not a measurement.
{"formula": "(I2)(AsF6)", "space_group": "C2/m", "property": "band gap under pressure", "method": {"name": "r²SCAN+rVV10, from cells of slightly less and more volume with the shape and atoms relaxed, at 0 K", "program": "dft", "known_error": "In our tests of r²SCAN on nine mostly stiff crystals without moments, the gap's dE/d ln V was on average 1.0 eV from the measured one and its dE/dP 7 meV per GPa, though a soft crystal's error per GPa can be many times that."}, "notes": ["Its molecules, chains or layers are only weakly bound to one another, so the modulus, and any slope per GPa, is rough.", "The slopes leave out spin–orbit coupling, which can change them."], "caution": "Some of these results are doubtful; see the notes after them.", "structure": {"cell": {"a": 11.913, "b": 10.005, "c": 5.933, "beta": 105.22}, "sites": [["As", "4i", 0.1902, 0, 0.44], ["I", "8j", 0.0794, 0.3377, 0.8861], ["F", "4i", 0.0463, 0, 0.2855], ["F", "4i", 0.3389, 0, 0.5806], ["F", "8j", 0.1671, 0.1237, 0.6261], ["F", "8j", 0.2191, 0.1227, 0.2502]], "relaxed_in": "r²SCAN+rVV10", "starting_structure": "a calculated one from the Materials Project"}, "values": {"gap_slope_with_pressure_meV_per_GPa": -42.8, "gap_slope_with_log_volume_eV": 0.68, "least_direct_gap_slope_with_log_volume_eV": 0.33, "hydrostatic_bulk_modulus_GPa": 15.9}, "ground_state": {"method": "r²SCAN+rVV10", "program": "dft", "energy_above_hull_meV_per_atom": 6, "band_gap_eV": 0.58, "band_gap_with_spin_orbit_eV": 0.63, "magnetic_order": "none"}, "notes_on_the_results": {"notes": ["With 2% less and more volume (steps of 0.02 in ln V), and the shape and atoms relaxed, the pressure changes by +0.34 and −0.29 GPa, which is a bulk modulus of 15.9 GPa. Each 1% of volume changes a by 0.29%, b by 0.22% and c by 0.35%, and the angles too.", "The r²SCAN+rVV10 gap changes by −14 meV when squeezed and by +13 meV when stretched, so dE/d ln V is 0.68 eV and dE/dP is −42.8 meV per GPa.", "The least direct gap changes by −7 meV when squeezed and by +6 meV when stretched, so its dE/d ln V is 0.33 eV and its dE/dP is −21.0 meV per GPa.", "Its elastic constants didn't settle whether the structure is mechanically stable, and these results are for it with its symmetry kept.", "A slope of under 1 eV in the volume is within the method's error, so even its sign is unsure.", "The remaining notes are on the crystal's structure and ground state.", "The crystal lies 6 meV per atom above another structure of this formula, one built by analogy with a form of SbI₂F₆, in space group P-1.", "In our tests on crystals of molecules, so narrow a gap in r²SCAN+rVV10 was typically 25 to 40% narrower than HSE06's, which may itself be too narrow."]}, "run_times": {"this_property": ["r²SCAN+rVV10 relaxation in a fixed cell, 9 runs (18 atoms, 147 k-points): from 20 s (3 steps) to 59 s (8 steps) on 16 vCPUs (Intel Xeon), summing to 5.9 min.", "r²SCAN+rVV10 single point with band energies, 3 runs (18 atoms, 75 k-points, bands at 50 k-points): 11 to 14 s each on 16 vCPUs (Intel Xeon), summing to 38 s.", "Together these used 1.7 vCPU-hours."]}}